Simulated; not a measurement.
{"formula": "La6Al3S14", "space_group": "P3", "property": "orbital make-up of the electronic states", "method": {"name": "r²SCAN, with Löwdin's projections of the states", "program": "our DFT code", "known_error": "In our tests on 61 crystals, our DFT code and VASP agreed within 0.05 eV on a centre and 1 point on a share nine times in ten, but another choice of orbitals often changes a share by 10 to 60% of itself, and typically moves a centre by 0.1 eV, or by 0.3 for an early metal's d and 0.7 for a metal's p."}, "notes": ["Our DFT code projects the states on free atoms' orbitals, made orthogonal by Löwdin's method, and our own script averages over energy, so counts and shares are approximate.", "A shell's centre is the mean energy of the middle 80% of its filled states, over all its element's atoms, and its marks are the means around their 10% and 90% points. Its count includes its share of the bonds, so a formally empty shell has one too.", "Energies are from the Fermi level, and states are counted down to −12 eV, or −17 for La 5d, Al 3p and S 3p. A shell may have gaps between its marks, so its centre is a mean and needn't be a level. Weight in a distant band can pull a mark far out, and the centre too.", "Densities of states are of both spins, and are converged to about 5%, except beside narrow peaks and in dips. Those at the Fermi level are averaged over about 0.1 eV, so beside a steep edge they take in its tail.", "The rest of the states lies in shells that aren't named, such as most elements' outer s, or in no orbital, as between the atoms. Most metals' empty p shells aren't projected on, so their neighbours' counts and shares take in part of that weight.", "The d shell of La is wide enough to take in part of the neighbours' states, so its weight in the filled states and at the Fermi level can be too high.", "The f shell of La is empty in the free atom, so its count is mixed in from other states, and its weight in the filled states and at the Fermi level depends much on the projection."], "caution": "The crystal's structure or ground state is in some doubt; see the notes after the results.", "structure": {"cell": {"a": 10.254, "c": 5.938}, "sites": [["La", "3d", 0.0347, 0.4678, 0], ["La", "3d", 0.2967, 0.1996, 0.5012], ["Al", "1a", 0, 0, 0.0799], ["Al", "1b", "1/3", "2/3", 0.5829], ["Al", "1c", "2/3", "1/3", 0.7336], ["S", "1a", 0, 0, 0.7087], ["S", "1b", "1/3", "2/3", 0.2112], ["S", "3d", 0.0805, 0.2308, 0.2253], ["S", "3d", 0.186, 0.7503, 0.7281], ["S", "3d", 0.4366, 0.2483, 0.9614], ["S", "3d", 0.5181, 0.1027, 0.5066]], "relaxed_in": "r²SCAN", "starting_structure": "a calculated one from the Alexandria database"}, "values": {"filled_shells": {"La 5d": {"electrons_per_atom": 1.7, "centre_eV": null, "lower_mark_eV": null, "upper_mark_eV": -0.8}, "La 4f": {"electrons_per_atom": 0.2, "centre_eV": -1.22, "lower_mark_eV": -4.7, "upper_mark_eV": -0.3}, "Al 3p": {"electrons_per_atom": 1.7, "centre_eV": null, "lower_mark_eV": null, "upper_mark_eV": -1.8}, "S 3p": {"electrons_per_atom": 4.7, "centre_eV": -1.71, "lower_mark_eV": -3.7, "upper_mark_eV": -0.4}}, "states_at_the_fermi_level_per_eV_per_atom": 0.39, "mean_states_per_eV_per_atom_in_ranges_from_the_fermi_level": {"−1.5 to 0 eV": 1.05, "−0.3 to 0 eV": 0.69, "0 to 0.3 eV": 0.15, "0 to 1.5 eV": 0.029}, "shares_at_the_fermi_level_percent": {"S 3p": 91, "La 4f": 3, "La 5d": 3, "Al 3p": 1, "the rest": 3}, "states_at_the_fermi_level_per_eV_per_atom_of_its_element": {"La 5d": 0.042, "La 4f": 0.043, "Al 3p": 0.017, "S 3p": 0.58}}, "ground_state": {"method": "r²SCAN", "program": "our DFT code", "energy_above_hull_meV_per_atom": 42, "magnetic_order": "none"}, "notes_on_the_results": {"notes": ["Part of La 5d lies far down, among the s bands, which pull its lower mark down to −11.4 eV, and can pull its centre too, which comes out at −3.14 eV, so neither is given as a value.", "Part of Al 3p lies far down, among the s bands, which pull its lower mark down to −12.7 eV, and can pull its centre too, which comes out at −6.25 eV, so neither is given as a value.", "Within 1.5 eV of the Fermi level the density of states, per eV and atom and averaged over about 0.1 eV, is highest (1.26) at −1.20 eV. Within 1.5 eV of the Fermi level it is lowest (0.000) at the upper end of that range.", "The remaining notes are on the crystal's structure and ground state.", "The ground state's Fermi level lies about 0.3 eV below a gap of about 2.5 eV, with 1 hole between them for every 23 atoms. A functional without exact exchange, or a high symmetry, can spread out a carrier that the real crystal traps."]}, "run_times": {"this_property": ["Our DFT code, r²SCAN single point with density of states (23 atoms, 96 k-points, 704-point k-mesh for the density of states): 2.2 min on 16 vCPUs (AMD EPYC)."]}}